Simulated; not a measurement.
{"material": "amorphous Sb₅₇Te₄₃", "family": "selector and phase-change alloys", "design": {"base": "Te", "second": "Sb", "second_percent": 57, "third": null, "third_percent": 0, "fourth": null, "fourth_percent": 0}, "nominal_atomic_percent": {"Sb": 57.0, "Te": 43.0}, "method": "A learned potential (a NEP) cooled 6 melts of about 100 atoms (starting temperature 1200 K) at 0.7 to 6.3 K/ps, under 0.3 GPa, and another, PET-MAD, annealed them. r²SCAN+rVV10 then relaxed each glass's atoms and volume at 0 K. The melts were cooled under a load, which was chosen to bring six trial glasses near their measured densities. So fast a quench leaves more disorder than a real glass has, and the composition may really crystallise or unmix. The cells were relaxed in r²SCAN+rVV10 at one k-point, without spin, first by VASP and then more tightly by our DFT code, which moved a cell's atoms by up to 0.34 Å. The density, the neighbours, the spectrum and HSE06's levels are our DFT code's, of the cells as it left them. The moduli, the formation energy and any dielectric constant are VASP's, of the cells as VASP had left them. A cell counts as relaxed if no force is over 0.15 eV/Å. A learned potential proposes how the ions follow a strain or a field, and directions in which it slides are pinned. That can leave one cell's modulus a fifth too high. The moduli are Voigt's averages, an upper bound. Neighbours are counted within 0.4 Å of the sum of their covalent radii but not across four-membered rings, and their means are over the atoms. The mean bond length averages each kind of bond's median. The formation energy is from the elements' crystals and molecules, whose runs had their own cutoff and k-meshes, with no correction. The electrons' responses are plain r²SCAN's. The spectrum is our DFT code's, of independent electrons on a 2×2×2 mesh, with the empty bands raised by HSE06's shift. Tauc's line is fitted where α is 100,000 to 400,000 per cm. The index is at 1550 nm, from that spectrum alone. The index leaves out the defects' absorption, below the Tauc gap or under 0.25 eV in r²SCAN. A nearly gapless cell's index can be a fifth from the others'. The gap between a cell's HSE06 levels is left out where its gap at Γ in r²SCAN+rVV10 is under 0.25 eV, as such a cell may have a lower state with spin. In plain r²SCAN the mean gap of the cells whose HSE06 gaps are given is 0.39 eV at Γ, but 0.23 eV on the spectrum's mesh, so a gap at Γ can overstate a cell's band gap.", "check_against_measurements": {"summary": "Against measurements on chalcogenide films and glasses, this method's mean error, and its root-mean-square error in a change, were: density 3% low and 4% (32 cases, and 1 with no value); Young's modulus 14% low and 20% (32 cases); index 7% high and 11% (18 cases); dielectric constant κ 4% high and 24% (8 cases, and 2 with no value); Tauc gap 22% low and 29% (27 cases). Over amorphous materials of all sorts, they were 1% high and 2% for 50 bond lengths, and 1% high and 13% for 53 coordination numbers. Between like materials the Tauc gap did no better than predicting no change. There were too few cases to judge dielectric constant κ. No formation energy or thermal conductivity was compared. The check didn't have our DFT code's relaxation, spectra and levels, so the errors with those are untested.", "properties": {"density": {"bar": "met", "least_change_taken_as_resolved": "10%"}, "Young's modulus": {"bar": "missed, with an error in a change of 20%, against a bar of 13% and 44% for predicting no change", "least_change_taken_as_resolved": "22%"}, "refractive index": {"bar": "missed, with an error in a change of 11%, against a bar of 3.5% and 22% for predicting no change", "least_change_taken_as_resolved": "13%"}, "mean bond length": {"bar": "missed, with an error in a change of 2.7% among films, against a bar of 2% and 22% for predicting no change", "least_change_taken_as_resolved": "4%"}, "mean coordination number": {"bar": "missed, with an error in a change of 13% (15% among films), against a bar of 10% and 69% for predicting no change", "least_change_taken_as_resolved": "17%"}}, "failed": {"Tauc gap, between like materials": "an error in a change of 29%, against a bar of 9% and 24% for predicting no change"}}, "density_g_per_cm3": {"mean": 5.996, "standard_error": 0.022, "cells": 6}, "youngs_modulus_gpa": null, "refractive_index": {"mean": 5.594, "standard_error": 0.093, "cells": 6}, "tauc_gap_ev": {"mean": 0.369, "standard_error": 0.042, "cells": 6}, "mean_coordination": {"mean": 2.797, "standard_error": 0.026, "cells": 6}, "mean_bond_length_angstrom": {"mean": 2.896, "standard_error": 0.003, "cells": 6}, "formation_energy_ev_per_atom": {"mean": 0.044, "standard_error": 0.003, "cells": 6}, "reuss_lower_bound_on_youngs_modulus_gpa": null, "neighbours": {"Sb": {"Sb": {"number": 1.626, "median_distance_angstrom": 2.918}, "Te": {"number": 1.626, "median_distance_angstrom": 2.886}}, "Te": {"Sb": {"number": 2.155, "median_distance_angstrom": 2.886}, "Te": {"number": 0.039, "median_distance_angstrom": 2.805}}}, "spectrum": {"note": "Near and below the gap it includes the defect states that so fast a quench leaves. There one cell's transition can dominate, and so coarse a mesh can exaggerate it. Points that those lowest transitions dominate are left out.", "photon_energy_ev": [0.9, 1.4, 1.9, 2.4, 2.9, 3.4], "epsilon_2": [15.019, 21.823, 26.251, 25.502, 21.623, 17.137]}, "each_cells_hse06_gap_between_levels_at_gamma_ev": [0.466, 0.6, 0.611, 0.391, null, 0.624], "hse06_shift_of_the_spectrum_ev": 0.206, "each_cells_refractive_index": [5.672, 5.479, 5.687, 5.219, 5.915, 5.607], "notes_on_the_results": {"why_null": "Values of youngs_modulus_gpa and reuss_lower_bound_on_youngs_modulus_gpa that aren't known to be sound are left out.", "remarks": ["5 of the 6 melts showed Bragg peaks at first, and ended amorphous only when cooled again, faster.", "Cell 1 gave no response to a field. As VASP had left it, its gap in r²SCAN is under 0.25 eV, which is too narrow for a finite field.", "Cell 2 gave no response to a field. The electrons didn't reach self-consistency.", "Cell 3 gave no response to a field. As VASP had left it, its Born charges missed their sum rule by over 0.1 e an atom, as a stalled run's can, and it is left out.", "Cell 4 gave no response to a field. As VASP had left it, its gap in r²SCAN is under 0.25 eV, which is too narrow for a finite field.", "HSE06's highest filled and lowest empty levels at Γ may be a defect's.", "HSE06's shift is how much further apart it puts the six levels on each side of the gap, on average, than r²SCAN does.", "Tauc's line is fitted to the cells' mean r²SCAN spectrum of independent electrons, raised by HSE06's shift, where α is 100,000 to 400,000 cm⁻¹.", "The cells that have a spectrum have a mean density of 5.996 g/cm³.", "These cells' mean spectrum absorbs at the index's wavelength (α is about 100,000 cm⁻¹), so that figure is the real part."]}, "run_times": ["melt and quench on a learned NEP in LAMMPS, and an anneal on PET-MAD-S 1.6, 6 runs (98 to 102 atoms): 632 to 1,019 s each on 4 vCPUs (AMD EPYC, Intel Xeon).", "r²SCAN+rVV10 relaxation in our DFT code, 6 runs (98 to 102 atoms): 75 to 199 s each on 8 vCPUs (AMD EPYC).", "r²SCAN optical spectrum and HSE06 levels in our DFT code, 6 runs (98 to 102 atoms): 151 to 299 s each on 16 vCPUs (AMD EPYC, Intel Xeon)."]}